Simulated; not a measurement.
{"material": "perovskite NaTaO₃, as a (001) film at +3% biaxial strain", "wanted": "its permittivity, soft modes and gap, as a capacitor's dielectric", "series": ["perovskite ATaO₃, as a (001) film at +3% biaxial strain: A changes", "perovskite NaTaO₃, as a (001) film under biaxial strain: the strain changes"], "method": "Plane-wave PAW DFT in VASP 6.6.1 (a patched build, r10), at 0 K and without spin, in a neutral periodic cell, Na₄Ta₄O₁₂. It has a cutoff of 600 eV, mostly the GW potentials, a correction for Pulay stress, and 16 k-points, moved a quarter of a step off Γ. The learned potential PET-MAD searched for distortions from 34 shaken starts, in 2 orientations, and PBEsol relaxed its lowest 3 minima and went on from the lowest. Each functional relaxed the atoms and the lattice itself, and went on downhill wherever a vibration at Γ was unstable, alone or with a strain, whose stiffness was taken from the learned potential. So only distortions with this cell's period were tried. The film is a bulk cell with no surfaces, which can stretch and shear out of its plane. Its strain is counted from the stress-free cell's lattice in the same functional, made cubic at its own volume, and is positive in tension. Force constants are by central differences: along all 57 directions in PBEsol, and along the soft and polar ones (20 in r²SCAN+rVV10 and 19 in the LDA) in the others, with PBEsol's between the rest. Optical permittivities and Born charges are by perturbation theory, which VASP doesn't have for meta-GGAs. So each permittivity that is labelled r²SCAN+rVV10 has that functional's structure and forces, but PBEsol's optical part and Born charges on that structure. For fields of 1 MV/cm, the atoms are relaxed at fixed strain under the field's forces on their zero-field Born charges, with the symmetry that the field leaves. Gaps are on a finer mesh through Γ. A hybrid's is for the r²SCAN+rVV10 structure, as PBEsol's gap there plus the hybrid's change from it on a coarse mesh. The dielectric-dependent hybrid is PBE0 with its share of exact exchange set to 1 over PBEsol's mean optical permittivity there. In r²SCAN+rVV10 the force on an atom of Na has a numerical ripple as it crosses the real-space grid. That was measured by sliding the whole crystal rigidly, at one k-point, and taken off the force constants, though some of it remains in the structure and in the values in a field. ", "definitions": "Permittivities are relative and at fixed strain, for one domain with classical ions at 0 K, and have no part from moving walls, hopping defects or carriers. a, b and c are the conventional axes of the ideal perovskite structure, as this cell deforms them. Where it shears them, values along a, b and c are along the three perpendicular directions that lie nearest to them. A mean is a third of the trace. A numerical range is for every force constant being 0.1 eV/Å² stiffer or softer, and a permittivity is given as over a value where a direction that carries a dipole is too flat to resolve. The permittivity between two fields is the change in electric displacement over the change in field, each applied to the relaxed cell. An axis's soft mode is the lowest transverse vibration that gives at least a tenth of the ions' permittivity along it, or else the one that gives most. Where several give about a tenth, a slight change in the forces can change which that is. Even with no strain, a film's plane can split equal vibrations, and so their share. A negative frequency is an imaginary one. A polar distortion is one that allows a polarisation which the ions on their ideal sites wouldn't, and may be only a dopant's off-centring. Shifts are from the nearest ideal sites, less the anions' mean shift. Their polarisation has no part from the electrons, and includes that of the atoms that move around a dopant or vacancy, which isn't ferroelectricity. Space groups hold within 0.012 Å, and coordinations are Hoppe's effective ones. A cell's framework is the bonds of the cations on Ta's sites, up to 1.3 times each one's mean length. The cell counts as its phase while it keeps most of the ideal framework's bonds, gains few others, and keeps roughly its shape, so it may be tilted, distorted, or rebuilt around a dopant.", "known_errors": ["Against measurements, where the first method is judged by marks that were set beforehand. In these checks alone, a cell with any polar distortion counts as having a 1/ε of 0, since none of the measured crystals is ferroelectric.", "1/ε of titanates and KTaO₃ at room temperature, in r²SCAN+rVV10, PBEsol and the LDA: 5 values are off by a mean 46%, 61% and 32%, or with signs −43%, −61% and −12% (mark 20%). That misses. Scored again afterwards, with each polar cell's own permittivity: 5 values are off by a mean 36%, 42% and 32%, or with signs −33%, −41% and −12%.", "1/ε of rutile, titanates and BaZrO₃ under 50 K, in r²SCAN+rVV10, PBEsol and the LDA: 6 values are off by a mean 32%, 49% and 31%, or with signs −27%, −49% and −2.7% (mark 20%). That misses.", "1/ε between undoped oxides or their axes, in r²SCAN+rVV10, PBEsol and the LDA: 20 changes are off by 23%, 24% and 26% of their mean size (mark 50%); the sign is right in 20, 20 and 20 of 20 (mark 80%). That passes. Scored again afterwards, with each polar cell's own permittivity: 20 changes are off by 24%, 26% and 26% of their mean size; the sign is right in 20, 19 and 20 of 20.", "Whether a crystal, alloy or strained film is ferroelectric when cold, in r²SCAN+rVV10, PBEsol and the LDA: it's right in 17, 15 and 17 of 19 (mark 80%). That passes.", "Anatase's soft mode under strain, with no measurement on strained rutile, in r²SCAN+rVV10, PBEsol and the LDA: 3 changes are off by 113%, 121% and 62% of their mean size (mark 50%); the sign is right in 3, 3 and 3 of 3 (mark 100%). That misses.", "SrTiO₃'s permittivity between ±1 MV/cm at room temperature, from a fit that is probably extrapolated, and which of two directions in rutile a field lowers more, in r²SCAN+rVV10, PBEsol and the LDA: 1 value is off by 39%, 54% and 17%, or with signs 39%, 54% and 17% (mark 30%); the sign is right in 1, 1 and 1 of 1 (mark 100%). That misses.", "Undoped oxides' soft modes at room temperature, in r²SCAN+rVV10, PBEsol and the LDA: 11 values are off by a mean 17%, 27% and 15%, or with signs −14%, −27% and −9% (mark 15%). That misses.", "Lattice constants from rutile to RuO₂, IrO₂ and SnO₂, in r²SCAN+rVV10, PBEsol and the LDA: 6 changes are off by 10%, 17% and 16% of their mean size (mark 20%); the sign is right in 6, 6 and 6 of 6 (mark 100%). That passes.", "Undoped oxides' lattice constants at room temperature, in r²SCAN+rVV10, PBEsol and the LDA: 12 values are off by a mean 0.2%, 0.3% and 1.2%, or with signs −0.2%, −0.3% and −1.2% (mark 0.5%). That passes.", "Undoped oxides' optical permittivity, which for the first method is PBEsol's on its structure, in r²SCAN+rVV10, PBEsol and the LDA: 7 values are off by a mean 15%, 16% and 15%, or with signs 15%, 16% and 15% (mark 10%). That misses.", "Undoped oxides' gaps, mostly optical ones, in HSE06, the dielectric-dependent hybrid, r²SCAN+rVV10, PBEsol and the LDA: 18 values are off by a mean 8%, 6%, 29%, 42% and 40%, or with signs −2.6%, 3.0%, −29%, −42% and −40% (mark 10%); 11 changes are off by 38%, 20%, 38%, 48% and 43% of their mean size (mark 50%); the sign is right in 10, 11, 10, 9 and 10 of 11 (mark 80%). That passes.", "A ferroelectric cell's permittivity is that of one frozen domain. So a dopant or strain that makes it more polar can lower it here, and yet raise it at room temperature, by bringing the Curie point nearer. No such permittivity has a check against measurements.", "A finer k-mesh moved a soft mode's force constant by up to 0.1 eV/Å² in rutile, anatase and SrTiO₃, which is about 3% of a permittivity of 100, and 30% of one of 1,000. Equivalent axes can differ by as much. Four cases were repeated whole on finer meshes, which moved their gaps by under 1%.", "In the first 63 repeats in Quantum ESPRESSO, with other potentials, PBEsol's 1/ε differed by a median 3%. Soft crystals differed more: KTaO₃'s permittivity was about 330 here and 2,500 there, and BaO's 109 and 75.", "The learned potential slightly favours polar forms. Of the first 135 cells that were searched again from another seed, two ended lower, by 1 and 4 meV per formula unit. "], "doubts": ["Some of these results are doubtful; see the notes after them."], "static_permittivity_along_a_b_c": {"PBEsol": [62.7, 62.7], "LDA": [72.6, 72.6]}, "optical_permittivity_along_a_b_c": {"PBEsol": [4.85, 4.85, 5.02], "LDA": [5.01, 5.01, 5.11]}, "normal to the film": {"static_permittivity's_numerical_range": {"PBEsol": [53.3, 135], "LDA": [53.6, 141]}}, "its_share_of_the_ions'_permittivity": {"PBEsol": [0.42, 0.42, 0.3], "LDA": [0.37, 0.37, 0.36]}, "the_cell's_lowest_and_highest_optical_vibration_per_cm": {"PBEsol": [45, 919]}, "gap_eV": {"PBEsol": 2.7, "LDA": 2.68, "HSE06": 4.23, "dielectric-dependent hybrid": 4.57}, "dielectric-dependent_hybrid's_share_of_exact_exchange": 0.202, "space_group": {"r²SCAN+rVV10": "Cc, with a polar distortion", "PBEsol": "Cc, with a polar distortion", "LDA": "Cc, with a polar distortion"}, "a_b_c_A": {"PBEsol": [4.007, 4.007, 3.854], "LDA": [3.962, 3.962, 3.809]}, "angles_deg": {"PBEsol": [90.0, 90.0, 90.0], "LDA": [90.0, 90.0, 90.0]}, "volume_per_formula_unit_A3": {"PBEsol": 61.88, "LDA": 59.8}, "mean_polar_shift_of_Ta_along_a_b_c_A": {"PBEsol": [0.11, 0.11, -0.001], "LDA": [0.092, 0.092, -0.002]}, "mean_angle_at_the_anions_that_join_octahedra_deg": {"PBEsol": 162.4, "LDA": 159.6}, "as_a_film": {"normal_along_a_b_c": [0.0, 0.0, 1.0], "mean_stress_in_the_plane_GPa": {"PBEsol": 6.8, "LDA": 7.7}, "energy_over_the_stress-free_cell_meV_per_formula_unit": {"PBEsol": 86.1, "LDA": 96.4}}, "changes": {"from": "perovskite NaTaO₃, as a (001) film at 0% biaxial strain", "1000 over the static permittivity normal to the film": {"PBEsol": 10.2, "LDA": 6.3, "methods_agree_on_the_sign": "yes"}, "1000 over the mean static permittivity": {"PBEsol": 9.9, "LDA": 5.2, "methods_agree_on_the_sign": "yes"}, "the gap, in eV": {"PBEsol": 0.02, "LDA": -0.13, "HSE06": -0.06, "dielectric-dependent hybrid": 0.05, "methods_agree_on_the_sign": "no"}}, "second_code": {"method": "PBEsol in Quantum ESPRESSO 7.5, with PseudoDojo's norm-conserving potentials at 100 Ry, on VASP's PBEsol structure and k-points. It has its own optical permittivity, Born charges and forces, with the ions free only along VASP's responses to fields. A negative inverse means that this structure is unstable there.", "1000_over_each_principal_static_permittivity": {"VASP": [11.8, 16.1, 24.5], "Quantum ESPRESSO": [11.6, 17.8, 21.4]}, "mean_optical_permittivity": {"VASP": 4.91, "Quantum ESPRESSO": 4.86}, "its_pressure_less_VASP's_GPa": -1.6}, "notes_on_the_results": {"doubts": ["In r²SCAN+rVV10, PBEsol and the LDA a vibration that carries a dipole is so soft that the static permittivity normal to the film is uncertain by more than 20%.", "In r²SCAN+rVV10, PBEsol and the LDA the cell is polar, so its permittivity may be a frozen ferroelectric's, and far from that at room temperature."]}, "run_times": ["a search with the learned potential PET-MAD, 2 runs (20 atoms): 101 to 116 s each on 16 vCPUs (AMD EPYC).", "PBEsol permittivity and Born charges by perturbation theory in Quantum ESPRESSO (20 atoms): 4,139 s on 16 vCPUs (Intel Xeon).", "PBEsol forces on displaced atoms in Quantum ESPRESSO, 3 runs (20 atoms): 336 to 407 s each on 16 vCPUs (AMD EPYC)."]}